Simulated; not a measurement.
{"formula": "Hf2TiNi2Pd2As4", "space_group": "Pm", "property": "band gap", "method": {"name": "HSE06, without phonons or spin–orbit coupling, but for the values that name the coupling", "program": "dft", "known_error": "In our tests HSE06 closed several narrow gaps, of up to 0.3 eV, and an optical one of 0.75 eV. A zero can also be false where the real crystal has a lower symmetry."}, "structure": {"cell": {"a": 6.484, "b": 3.819, "c": 7.333, "beta": 90.91}, "sites": [["Hf", "1a", 0, 0, 0], ["Hf", "1b", 0.4428, 0.5, 0.5121], ["Ti", "1a", 0.5142, 0, 0.1271], ["Ni", "1a", 0.5949, 0, 0.767], ["Ni", "1b", 0.3553, 0.5, 0.8764], ["Pd", "1a", 0.1204, 0, 0.384], ["Pd", "1b", 0.8182, 0.5, 0.2566], ["As", "1a", 0.2207, 0, 0.7106], ["As", "1a", 0.7238, 0, 0.46], ["As", "1b", 0.24, 0.5, 0.178], ["As", "1b", 0.7211, 0.5, 0.9166]], "relaxed_in": "r²SCAN", "starting_structure": "a calculated one from the Open Quantum Materials Database"}, "values": {"band_gap_eV": 0.0, "band_gap_with_spin_orbit_eV": 0.0}, "ground_state": {"method": "r²SCAN", "program": "dft", "energy_above_hull_meV_per_atom": 13, "band_gap_eV": 0.0, "band_gap_with_spin_orbit_eV": 0.0, "magnetic_order": "none"}, "notes_on_the_results": {"notes": ["The valence and conduction bands overlap, by at least 0.42 eV.", "When HSE06 is made self-consistent with spin–orbit coupling, any gap is still under 0.05 eV."]}, "run_times": {"this_property": ["HSE06 single point with band energies (11 atoms, 105 k-points, bands at 15 k-points): 38 s on 16 vCPUs (AMD EPYC).", "HSE06+SOC single point with band energies (11 atoms, 105 k-points, bands at 3 k-points): 7.6 min on 32 vCPUs (Intel Xeon).", "Together these used 4.2 vCPU-hours."]}}